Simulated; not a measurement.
{"formula": "Al2(SeO4)3", "space_group": "R-3", "property": "elastic stiffness", "method": {"name": "r²SCAN, from the stresses under strains of about 1% with the atoms relaxed, at 0 K", "program": "dft", "known_error": "In our tests of r²SCAN on semiconductors and insulators without moments, the bulk modulus was typically 6% from the measured one (167 crystals), and the shear modulus 4%, mostly too high (57)."}, "notes": ["The constants are the independent ones, in Voigt's notation, with x along a and y in the plane of a and b.", "The first three moduli are a polycrystal's, as Hill's means of Reuss's and Voigt's bounds, and they give the sound speeds and the Debye temperature. The hydrostatic bulk modulus is a single crystal's, in the limit of zero pressure. The minimum conductivity is Cahill's estimate of what vibrations alone would carry in the same solid fully disordered, at high temperature, and isn't the crystal's.", "An elastically stable crystal can still have unstable vibrations.", "The remaining notes are on the crystal's structure and ground state.", "The gap in r²SCAN is typically 20 to 30% too narrow, by our tests."], "caution": "The crystal's structure or ground state is in some doubt; see the notes after the results.", "values": {"bulk_modulus_GPa": 60.9, "shear_modulus_GPa": 42.5, "young_modulus_GPa": 103, "poisson_ratio": 0.22, "elastically_stable": true, "elastic_constants_GPa": {"C11": 122, "C12": 21.7, "C13": 41.4, "C33": 95.3, "C44": 45.0, "C14": -2.9, "C15": 2.7}, "density_g_per_cm3": 3.61, "hydrostatic_bulk_modulus_GPa": 60.9, "bulk_modulus_bounds_GPa": [60.9, 60.9], "shear_modulus_bounds_GPa": [41.4, 43.6], "universal_anisotropy_index": 0.26, "bulk_over_shear_modulus": 1.43, "young_moduli_along_x_y_z_GPa": [103, 103, 71.4], "linear_compressibilities_along_x_y_z_per_TPa": [5.26, 5.26, 5.92], "longitudinal_sound_speed_km_per_s": 5.71, "transverse_sound_speed_km_per_s": 3.43, "mean_sound_speed_km_per_s": 3.8, "debye_temperature_K": 480, "minimum_lattice_thermal_conductivity_W_per_m_K": 1.3}, "measured": ["Measured: density 3.56 g/cm³ (rhombohedral, powder).", "Measured: density 3.62 g/cm³ (rhombohedral, powder, X-ray density)."], "structure": {"cell": {"a": 8.309, "c": 22.288}, "sites": [["Al", "6c", 0, 0, 0.1422], ["Al", "6c", 0, 0, 0.3514], ["Se", "18f", 0.0024, 0.2871, 0.7489], ["O", "18f", 0.0151, 0.8164, 0.1872], ["O", "18f", 0.0343, 0.1914, 0.0886], ["O", "18f", 0.0895, 0.2149, 0.3998], ["O", "18f", 0.0928, 0.2156, 0.6969]], "relaxed_in": "r²SCAN", "starting_structure": "a calculated one from the Materials Project"}, "ground_state": {"method": "r²SCAN", "program": "dft", "energy_above_hull_meV_per_atom": 0, "magnetic_order": "none"}, "notes_on_the_results": {"notes": ["The remaining notes are on the crystal's structure and ground state.", "Learned potentials relaxed some other structures of this formula and put them higher, and DFT didn't calculate them, so one may still be lower."]}, "run_times": {"this_property": ["r²SCAN relaxation in a fixed cell for the elastic constants, 2 runs (34 atoms, 50 k-points, 5 steps): 4 s each on one H100 GPU.", "r²SCAN relaxation in a fixed cell for the elastic constants, 2 runs (34 atoms, 50 k-points, 5 steps): 97 s to 1.7 min each on 4 vCPUs (Intel Xeon 6975P-C).", "r²SCAN relaxation in a fixed cell for the elastic constants (34 atoms, 50 k-points, 1 step): 8 s on 16 vCPUs (Intel Xeon).", "Together these used 15 vCPU-minutes and 8 s of an H100."]}}